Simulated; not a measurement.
{"formula": "ScZr3", "space_group": "Pmmn", "property": "Bader charges", "method": {"name": "r²SCAN, with Bader's analysis of the density", "program": "our DFT code", "known_error": "In our tests on over 100 crystals, our DFT code's and VASP's mean charges of an element differed by 0.01 e in the median, and by about 0.3 e at most, in perchlorates, where our DFT code's match a calculation with all the electrons."}, "notes": ["A Bader charge is not an oxidation state: in a salt it's usually smaller, and in an alloy it also counts how the atoms share the space.", "Our own script averages the atoms' charges, and gives any maximum of the density on a bond between two like atoms of a non-metal or metalloid to those atoms.", "Electrons between the atoms, as in an electride, count as an atom's unless the density has a maximum there."], "structure": {"origin_choice": 2, "cell": {"a": 5.121, "b": 6.518, "c": 5.65}, "sites": [["Sc", "2a", 0.25, 0.25, 0.1648], ["Zr", "2b", 0.25, 0.75, 0.1669], ["Zr", "4e", 0.25, 0.0013, 0.6674]], "relaxed_in": "r²SCAN", "starting_structure": "a calculated one from the Open Quantum Materials Database"}, "values": {"mean_charges_e": {"Sc": 1.18, "Zr": -0.39}, "mean_basin_volumes_Å3": {"Sc": 13.7, "Zr": 26.9}}, "ground_state": {"method": "r²SCAN", "program": "our DFT code", "energy_above_hull_meV_per_atom": 10, "magnetic_order": "none"}, "run_times": {"this_property": ["Our DFT code, r²SCAN single point with Bader charges (8 atoms, 480 k-points): 36 s on 4 vCPUs (AMD EPYC)."]}}